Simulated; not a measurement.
{"formula": "Sr2DyNbO6", "space_group": "P2_1/c", "property": "point defect", "of": {"defect": "Eu on Dy's site"}, "method": {"name": "r²SCAN supercell at one k-point, searched from several starting structures in PBEsol, corrected for its size, and set against HSE06's band edges", "program": "VASP 6.6.1, with our DFT code for the band edges and the permittivity, and pydefect 0.10.1 for the correction", "known_error": "Levels of a 4f shell weren't checked against measurement, but in r²SCAN Eu's lay 1.1 and 2.9 eV nearer the valence band, in two crystals, than an empirical model of spectra puts them; formation energies were 0.5 eV off for Schottky and Frenkel pairs, nearly all in halides, and a like calculation of neutral oxygen vacancies was 0.8 eV off."}, "notes": ["Charges from +2 to −2 were calculated, in a supercell of 80 atoms whose images lie 11.6 Å apart. There, at one mean-value k-point, away from Γ, VASP relaxed 17 defect structures with PBEsol, and then, with r²SCAN, the best at each charge that the defect held. A relaxation stops, often at its first step in the second functional, once it is predicted to gain under 4 meV more in the first or 8 meV in the second, and that gain is counted. One that runs out of steps may have up to 50 meV left. The size correction (after Kumagai and Oba) uses a static permittivity of 29 to 35 by axis.", "Aligned by the mean electrostatic potential, HSE06's valence-band top lies 0.75 eV below r²SCAN's, and its conduction-band bottom 0.32 eV above r²SCAN's, whose gap is 3.80 eV with the supercell's settings. The 4f electrons of Dy are held in the core, so any band edge, level or trapping that they would bring is left out. Unless it is said below, a deep level stays put while those edges move, so its depth changes by that edge's shift.", "Where Eu has a partly filled d or f shell, its levels are less sure, since r²SCAN misplaces such a shell. Spin–orbit coupling is left out, though it is strong in the f shell of Eu.", "The remaining notes are on the crystal's structure and ground state.", "Dy is calculated as trivalent, with its 4f electrons held in the core, so their moment and levels are left out. Its PAW file is pslibrary's, regenerated with an added f projector that was set by agreement with VASP.", "The gap in r²SCAN is usually too narrow, but the 4f levels that are left out, above all Pr's and Tb's, can really lie inside a wide gap, and make the real one narrower still."], "values": {"host_band_gap_eV": 4.87, "stable_charges": [2, 1, 0, -1], "transition_levels": [{"charges": "+2/+1", "above_valence_band_eV": 0.84, "below_conduction_band_eV": 4.03}, {"charges": "+1/0", "above_valence_band_eV": 1.3, "below_conduction_band_eV": 3.57}, {"charges": "0/-1", "above_valence_band_eV": 3.7, "below_conduction_band_eV": 1.17}], "formation_energy_with_fermi_level_at_valence_band_top_eV": {"+2": -2.19, "+1": -1.35, "0": -0.05, "-1": 3.65}, "formation_energy_with_fermi_level_in_mid_gap_eV": -0.05, "growth_for_these_energies": {"favours_the_defect": "most", "chemical_potentials_from_elements_at_0_K_eV": {"Eu": -2.93, "Dy": -5.09}, "in_equilibrium_with": ["solid Sr₂EuNbO₆ (structure by analogy)"]}, "unpaired_electrons_outside_4f_shells": {"+2": 4, "+1": 5, "0": 6, "-1": 7}, "capture_of_a_carrier": {"charge_before": 1, "captures": "electron", "zero_phonon_line_eV": 3.57, "relaxation_energy_eV": 0.64, "mean_phonon_energy_meV": 73, "huang_rhys_factor": 8.8, "classical_barrier_to_nonradiative_capture_eV": 3.36, "emission_peak_if_radiative_eV": 2.93, "emission_width_at_300_K_eV": 0.54}}, "structure": {"cell": {"a": 5.806, "b": 5.887, "c": 10.067, "beta": 125.01}, "sites": [["Sr", "4e", 0.2583, 0.0375, 0.7496], ["Dy", "2a", 0, 0, 0], ["Nb", "2d", 0.5, 0, 0.5], ["O", "4e", 0.1837, 0.0243, 0.2654], ["O", "4e", 0.2676, 0.6968, 0.0416], ["O", "4e", 0.351, 0.2253, 0.0453]], "relaxed_in": "r²SCAN", "starting_structure": "a calculated one from the Open Quantum Materials Database"}, "ground_state": {"method": "r²SCAN", "program": "our DFT code", "energy_above_hull_meV_per_atom": 0, "magnetic_order_without_4f_moments": "none"}, "notes_on_the_results": {"notes": ["At a charge of 0, with six unpaired electrons and 98% of the atoms' spin on one Eu, it has 6 O at 2.27 Å, where Dy had 6 O at 2.24 Å. At a charge of −1, with seven unpaired electrons and 93% of the atoms' spin on one Eu, it has 6 O at 2.33 Å, where Dy had 6 O at 2.24 Å. At a charge of +1, with five unpaired electrons and 86% of the atoms' spin on one Eu, it has 6 O at 2.21 to 2.26 Å, where Dy had 6 O at 2.24 Å. At a charge of +2, with four unpaired electrons and 75% of the atoms' spin on one Eu, it has 6 O at 2.20 Å, where Dy had 6 O at 2.24 Å.", "At a charge of +1 the defect can capture an electron from the conduction-band bottom, which frees 3.57 eV. The atoms then move, by 1.4 amu^½ Å in mass-weighted distance, and give 0.64 eV to phonons, so the emission peaks at 2.93 eV. Of that relaxation, 0.33 eV is the correction for the cell's size, mostly for the ions' polarisation beyond it. The motion and its forces are only those within the cell. By the forces that set off that motion, the phonons' mean energy is 73 meV, and so the Huang–Rhys factor is 8.8. That makes the band 0.51 eV wide at half its height in the cold, and 0.54 eV at 300 K. The two states' parabolas cross 3.4 eV up, which is the classical barrier to capture without light. Any error in HSE06's gap passes into these energies. Stiff modes rule the phonons' mean energy, so the Huang–Rhys factor is a lower bound. This isn't the light of a transition within Eu's own d or f shells, which wasn't calculated. The electron is taken from its band's edge, though by this method it first traps itself in this crystal, by 0.33 eV, which would lower the zero-phonon line by as much. In our tests in GaN, this method's emission peaks were 0.15 to 0.9 eV too low.", "O₂ is taken as no richer than at 1000 K and 1 bar, and all else is at 0 K. With the Fermi level less than 1.35 eV above the valence-band top, or less than 1.22 eV below the conduction-band bottom, its energy is below zero, so it would form until it had pushed the Fermi level back. When neutral it costs about nothing, so it mixes freely with the host.", "By this method, the last hole at a charge of +2 is bound hardly more deeply, if at all, than one that traps itself in the perfect crystal, which gains 0.72 eV with its self-interaction avoided. So it may belong or pass to the host, and that charge may not be stable. Each charge's spin was set by Hund's rule. An electron that might trap itself beside it wasn't sought. Only the nearest neighbours are listed, so longer bonds may be left out. In such a compound of Nb, HSE06's gap may be too wide as well as too narrow, and the levels' depths err with it. The edges' error also passes into the formation energies of charged states, and of those with a shallow or localised carrier."]}, "run_times": {"this_property": ["Our DFT code, r²SCAN single point (20 atoms, 36 k-points): 15 s on 4 vCPUs (AMD EPYC).", "Our DFT code, HSE06 single point with band energies (20 atoms, 24 k-points, bands at 5 k-points): 1.9 min on 16 vCPUs (AMD EPYC).", "Our DFT code, r²SCAN single point with band energies (20 atoms, 64 k-points, bands at 4 k-points): 21 s on 4 vCPUs (AMD EPYC).", "Our DFT code, r²SCAN DFPT Γ-point phonons, permittivity and Born charges with their ground state (20 atoms, 36 k-points, 144-point k-mesh for the field's response in a reduced basis): 8.5 min on 16 vCPUs (AMD EPYC).", "pydefect, finite-size charge corrections, 18 runs: 2 to 3 s each on 4 vCPUs, summing to 37 s.", "Its runs, timed or not, include those on the perfect crystal, and any on an element, but not those behind its hull of competing phases."]}}